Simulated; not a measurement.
{"formula": "LaSc2S3", "space_group": "P-3m1", "property": "Bader charges", "method": {"name": "r²SCAN, with Bader's analysis of the density", "program": "our DFT code", "known_error": "In our tests on over 100 crystals, our DFT code's and VASP's mean charges of an element differed by 0.01 e in the median, and by about 0.3 e at most, in perchlorates, where our DFT code's match a calculation with all the electrons."}, "notes": ["A Bader charge is not an oxidation state: in a salt it's usually smaller, and in an alloy it also counts how the atoms share the space.", "Our own script averages the atoms' charges, and gives any maximum of the density on a bond between two like atoms of a non-metal or metalloid to those atoms.", "Electrons between the atoms, as in an electride, count as an atom's unless the density has a maximum there."], "structure": {"cell": {"a": 3.785, "c": 9.709}, "sites": [["La", "1a", 0, 0, 0], ["Sc", "2d", "1/3", "2/3", 0.344], ["S", "1b", 0, 0, 0.5], ["S", "2d", "1/3", "2/3", 0.7997]], "relaxed_in": "r²SCAN", "starting_structure": "a calculated one from the Open Quantum Materials Database"}, "values": {"mean_charges_e": {"La": 1.36, "Sc": 1.68, "S": -1.57}, "mean_basin_volumes_Å3": {"La": 22.6, "Sc": 10.9, "S": 25.4}}, "ground_state": {"method": "r²SCAN", "program": "our DFT code", "energy_above_hull_meV_per_atom": 40, "magnetic_order": "none"}, "run_times": {"this_property": ["Our DFT code, r²SCAN single point with Bader charges (6 atoms, 845 k-points): 12 s on 4 vCPUs (AMD EPYC)."]}}